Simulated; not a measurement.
{"formula": "Cu3AsS4", "space_group": "Pmn2_1", "property": "barrier to an ion's migration", "of": {"ion": "Cu", "charge": 1, "mechanism": "vacancy", "path": "the easiest"}, "method": {"name": "r²SCAN in a supercell, on paths from nudged elastic bands in the learned potential PET-MAD", "program": "The DFT code, with UPET 0.3.1 and ASE 3.30 for the paths", "known_error": ""}, "notes": ["The barrier is the least energy, above the lowest form of one isolated vacancy, at which the hops that were found join into an endless path. The energy to make the vacancy, its binding to other defects, and zero-point motion are left out.", "The potential's own figures and the size corrections come from structures that the learned potential PET-MAD relaxed and DFT didn't. The potential was trained on r²SCAN, and has no notion of charge.", "Each energy has its own size correction, for the strain between the defect and its periodic copies, which the potential finds in a cell of 256 atoms.", "The limiting hop is that of DFT's path, and needn't be the one that sets the potential's own barrier.", "An element's sites are numbered in the order in which the structure lists them.", "The search follows a limited number of forms and hops, and can miss a lower path.", "Fixed settings of the search for hops, unless a run says otherwise: BFGS relaxes the defect's forms to 0.015 eV/Å or for 150 steps, whichever comes first. Each hop is first relaxed halfway along, in up to 5 of the roomiest ways past the atoms in between. Only hops that may bear on a barrier, and a few more, get a band, by one of those ways. Another way gets one only if its middle lies below that band's top, so a lower way can be missed. A band starts with 5 to 9 images between its ends, and has springs of 1 eV/Å² and the improved tangent. FIRE moves it to 0.3 eV/Å or for 25 steps, and then, with its top image climbing and looser limits for the others, to 0.04 eV/Å or for 80 steps. A band that passes a resting place is split there. A top image that hasn't settled is then moved on its own, by BFGS. A hop is given up if its ends relax to other places, if over 0.12 eV/Å is left on its top image, or if an atom jumps over 2.2 Å between images. In a larger cell BFGS relaxes each form and saddle to 0.01 eV/Å or for 110 steps, with a saddle kept from moving along its unstable mode, or along its band if none is found. It counts as lost there if its fastest atom's distance to one of its 4 nearest neighbours changes by over 0.3 Å. Any band still running 120 minutes into the search is stopped, and so is any relaxation at 180 minutes.", "Fixed settings of the denser bands in PET-MAD: up to 12 hops that still have no saddle, and may decide the easiest path or the barrier that was asked for, get such bands from two starts, and keep the lower. Those have 7 to 35 images between their ends, whatever number the run has set, and springs of 5 eV/Å². FIRE moves them whole for up to 250 steps, and only then do their top images climb, by BFGS. They are given up 220 minutes into the search, and in this potential the search's other two limits on time are 180 minutes longer than usual.", "Fixed settings of DFT's correction of a hop: it takes up to 10 quasi-Newton steps, which start from the potential's force constants and move no atom over 0.2 Å. They end once the next is predicted to change the energy by under 0.02 eV, or 0.06 after the last that is allowed, and that change is added. A saddle whose first forces reach 0.15 eV/Å (rms) is also tested by a step off it, if any step is left.", "The remaining notes are on the crystal's structure and ground state.", "r²SCAN puts Cu's and Ag's filled d levels too high, so such a compound's gap is typically 0.6 to 1.1 eV too narrow, and can close."], "structure": {"cell": {"a": 7.373, "b": 6.407, "c": 6.127}, "sites": [["Cu", "2a", 0, 0.1595, 0], ["Cu", "4b", 0.2494, 0.3285, 0.5047], ["As", "2a", 0, 0.83, 0.498], ["S", "2a", 0, 0.1575, 0.3719], ["S", "2a", 0, 0.8268, 0.8646], ["S", "4b", 0.2489, 0.6626, 0.3747]], "relaxed_in": "r²SCAN", "starting_structure": "a measured one from the Crystallography Open Database"}, "values": {"barrier_eV": 0.81, "path_crosses_the_crystal": "in the ac plane", "hops_calculated_in_DFT": [{"between": "Cu2 and Cu2", "length_Å": 3.69, "direction": "along a", "saddle_above_the_lowest_form_eV": 0.8}, {"between": "Cu2 and Cu2", "length_Å": 3.77, "direction": "in the bc plane", "saddle_above_the_lowest_form_eV": 0.81}, {"between": "Cu1 and Cu2", "length_Å": 3.76, "saddle_above_the_lowest_form_eV": 0.84}, {"between": "Cu1 and Cu2", "length_Å": 3.71, "saddle_above_the_lowest_form_eV": 0.86}, {"between": "Cu1 and Cu2", "length_Å": 3.63, "direction": "along ⟨120⟩", "saddle_above_the_lowest_form_eV": 0.86}], "energy_above_the_lowest_form_eV": {"Cu1": 0.0, "Cu2": 0.01}, "neighbours_of_the_moving_ion": {"at_the_limiting_saddle": "3 S at 2.14 to 2.50 Å and 1 Cu at 2.54 Å", "nearest_other_atom_there": "S at 3.06 Å", "nearest_S_there_had_they_not_moved": "1.94 to 2.56 Å", "nearest_S_when_it_is_on_its_lattice_site": "4 at 2.28 Å"}, "size_correction_in_the_barrier_eV": -0.01, "by_the_learned_potential_alone": {"barrier_eV": 0.88, "energies_along_the_limiting_hop_without_size_correction_eV": [0.03, 0.21, 0.43, 0.62, 0.8, 0.89, 0.61, 0.22, 0.03], "limiting_hop_bows_by_Å": 0.8}}, "ground_state": {"method": "r²SCAN", "program": "dft", "energy_above_hull_meV_per_atom": 24, "magnetic_order": "none"}, "notes_on_the_results": {"notes": ["The supercell has 64 atoms and repeats every 11.5 Å, with the crystal's lattice held. The vacancy is made by removing Cu⁺, against a uniform background charge, so no polaron goes with it. The crystal's gap is too narrow to tell whether the vacancy keeps that charge, or passes some of it to the bands.", "As the potential relaxes it, without DFT, the vacancy is lowest at Cu1. It is 0.02 eV higher at Cu2.", "For the lowest vacancy, the other form and 3 of the other saddles, DFT's energy is that of a structure which the potential relaxed and DFT didn't, since DFT's forces on it were already small.", "On the potential's vacancy and saddle, r²SCAN found forces of 0.04 eV/Å (rms). Relaxing the saddle in r²SCAN moved atoms by up to 0.10 Å. That took 1 step for the saddle.", "Of 11 candidate hops, the potential has a finished band for 9. With no correction for the cell's size, it has the limiting hop's top at 0.89 eV. The lowest hops that this calculation left to the potential are one from Cu1 to Cu2, of 3.77 Å along ⟨120⟩, with its top at 0.95 eV; one from Cu2 to Cu2, of 3.68 Å along a, at 1.11 eV; one from Cu1 to Cu1, of 5.21 Å, at 1.32 eV. Those with no finished band include one from Cu2 to Cu2, of 5.27 Å, whose roughly relaxed middle lies at 1.37 eV.", "Joining hops into one network in all three directions takes 0.86 eV, by a calculation that rests partly on structures which only the potential relaxed.", "In the supercell the potential has 0.89 eV for the saddle that limits its own easiest path, and on the same structures, with no atom moved, a second potential, PET-OMat, has 0.88 eV."]}, "run_times": {"this_property": ["The learned potential PET-MAD, relaxations and nudged elastic bands for a vacancy's hops, then single points of the smaller cell in PET-OMat (63 atoms, at least 9 paths, minima and saddles relaxed again with 255 atoms): 4.5 min on 16 vCPUs (AMD EPYC).", "The learned potential PET-MAD, finite-difference Hessian to precondition DFT's steps, 7 runs (63 atoms): 47 to 60 s each on 4 vCPUs (AMD EPYC), summing to 6.1 min.", "r²SCAN single point, 2 runs (63 atoms, 4 k-points, charged cell): 37 s each on 4 vCPUs (AMD EPYC).", "r²SCAN single point, 7 runs (63 atoms, 4 k-points, charged cell): 12 to 16 s each on 16 vCPUs (AMD EPYC), summing to 97 s.", "Together these used 2.1 vCPU-hours."]}}